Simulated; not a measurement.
{"formula": "MgTiIn2", "space_group": "P4/mmm", "property": "plasma frequency and Fermi velocity", "method": {"name": "r²SCAN", "program": "The DFT code and BoltzTraP2 26.3.1", "known_error": "In our tests on 28 metals, its plasma frequencies missed the measured ones by 13% in the median and were mostly too high, most of all in the magnets Fe and FeSn, at 1.7 and 2.6 times the measured."}, "notes": ["BoltzTraP2 interpolated the bands from 315 irreducible k-points. The sums over the Fermi surface are at 300 K, without spin–orbit coupling. The plasma frequency is Drude's, unscreened. All electrons are taken to have one mean free path λ, which isn't calculated. Correlations that make electrons heavier are left out.", "These are the figures of the magnetic order that is given, and can change much with that order.", "The remaining notes are on the crystal's structure and ground state.", "r²SCAN can give a metal moments that are too large, or that the real one lacks, and can choose the wrong order."], "structure": {"cell": {"a": 4.393, "c": 4.206}, "sites": [["Mg", "1a", 0, 0, 0], ["Ti", "1c", 0.5, 0.5, 0], ["In", "2e", 0, 0.5, 0.5]], "relaxed_in": "r²SCAN", "starting_structure": "a calculated one from the Alexandria database"}, "values": {"plasma_frequency_eV": 2.92, "rms_fermi_velocity_1e5_m_per_s": 5.48, "resistivity_times_mean_free_path_1e-16_ohm_m2": 34.1, "lowest_plasma_frequency_eV": 2.46, "highest_plasma_frequency_eV": 3.67, "resistivity_times_mean_free_path_along_best_axis_1e-16_ohm_m2": 20.2, "resistivity_times_mean_free_path_along_worst_axis_1e-16_ohm_m2": 51.8}, "ground_state": {"method": "r²SCAN", "program": "dft", "energy_above_hull_meV_per_atom": 0, "magnetic_order": "antiferromagnetic"}, "notes_on_the_results": {"notes": ["The plasma frequency is 2.46 eV in the ab plane and 3.67 along c, with a root mean square of 2.92. On their own k-mesh, these sums have 0.22 states per eV and atom at the Fermi level.", "The resistivity times λ is 51.8 × 10⁻¹⁶ Ω m² in the ab plane and 20.2 along c, with a harmonic mean of 34.1."]}, "run_times": {"this_property": ["r²SCAN single point with band energies, 5 runs (8 atoms, 512 k-points, spin-polarised): from 12 s (bands at 58 k-points) to 26 s (bands at 320 k-points) on 16 vCPUs (AMD EPYC), summing to 94 s.", "BoltzTraP2, band interpolation and Boltzmann transport, 3 runs (8 atoms, 10 bands): from 8 s (315 irreducible k-points) to 10 s (135 irreducible k-points) on 4 vCPUs (AMD EPYC), summing to 27 s.", "Together these used 27 vCPU-minutes."]}}